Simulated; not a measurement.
{"material": "amorphous SiO₂/largely crystalline HfO₂ with an oxide layer of 75% Sr and 25% Y", "family": "dipole layers between amorphous silica and largely crystalline hafnia", "design": {"dopant": "Y", "codopant": "Sr", "share": 75}, "added_cations_1e14_per_cm2": {"Sr": 5.44, "Y": 1.81}, "method": "Learned potentials made this structure. NEP89 quenched the two films, and PET-MAD relaxed them, and then, with every mass set to 25 u, melted the middle of the stack at 5000 K, held it at 3200 K for 4.5 ps, cooled it to 1400 K in 9 ps and then to 100 K, and relaxed it. r²SCAN at 500 eV (PAW, Γ point, dipole correction) then relaxed it for up to 12 steps, towards 0.12 eV/Å. Atoms tagged 0 stayed where the potentials put them, and those tagged 2 moved as one body. The undoped stacks' and crystalline oxides' values were calculated beforehand in the DFT code, with the same PAW files. A threshold shift is the vacuum step of a blank, which is the same stack with a layer of HfO₂, less this stack's.", "check_against_measurements": "This method missed its check: for six elements, differences between mean shifts were 0.32 V off, where 0.25 was allowed and predicting no change gives 0.44. That supports a large change's direction, and not its size. The other quantities are unchecked. Measured with Sr alone, in other stacks: the most negative of five caps of unknown dose (Kirsch et al., Applied Physics Letters, 2008), whose shifts were 0.25 to 0.6 V in size (Sivasubramani et al., VLSI Symposium 2007). Measured with Y alone, in other stacks: −0.14 V for 0.1 nm of its oxide, and −0.22 V for 0.7 nm (Zheng et al., IEEE Transactions on Electron Devices, 2022).", "limits": "There is no silicon channel, gate metal or fixed charge, and the layer was put at the interface by hand. The potentials have no explicit long-range electrostatics. PET-MAD's energies favour large dipoles more than r²SCAN's do, so it probably exaggerates differences between layers. The slab's free faces can set its gap. The melt's height is fixed by an assumed volume for each oxide, which the added thickness mostly repeats.", "note": "This is one small glass. Its step scatters from glass to glass by 0.6 to 1.2 V, depending on the layer, so only the mean of many is a prediction. A state's shares are as the DFT code divides it among the atoms, and another division would give other shares.", "zero_of_the_shifts": "The blank only adds HfO₂ to HfO₂, which should shift nothing, yet its vacuum step lies 0.26 ± 0.05 V from that of the stack with no layer, for an unknown cause. So the zero of these shifts is unsure by about that much, and those from the blank were mostly more negative than the measured ones.", "threshold_shift_of_all_cells_V": {"mean": -1.021, "standard_error": 0.069, "cells": 126, "mean_from_the_stack_with_no_layer": -0.76}, "r2SCAN": {"vacuum_step_hafnia_less_silica_eV": -2.37, "slab_gap_eV": 1.788, "highest_filled_state_shares": {"Si": 0.08, "O": 0.92, "Hf": 0.0, "Sr": 0.0, "Y": 0.0}, "lowest_empty_state_shares": {"Si": 0.0, "O": 0.39, "Hf": 0.56, "Sr": 0.0, "Y": 0.05}, "threshold_shift_V": 0.842, "largest_force_left_eV_per_angstrom": 0.264, "dopants": {"Sr": {"effective_coordination_number": 5.19, "oxygen_bond_angstrom": 2.544, "share_of_its_oxygens_on_Si": 0.68, "share_of_its_oxygens_on_Hf": 0.48}, "Y": {"effective_coordination_number": 6.1, "oxygen_bond_angstrom": 2.306, "share_of_its_oxygens_on_Si": 0.23, "share_of_its_oxygens_on_Hf": 0.92}}, "Si_O_Si_bridges": 40, "oxygens_on_one_Si": 16, "O_O_bonds": 0}, "structure_from_the_learned_potentials": {"cell_angstrom": [10.5, 10.5, 29.0], "elements": "Si O O O O O O O O O Si O Si O O Si Si Si O O O O Si O O O O O Si O O Si O O O Si Si O O O O O O O O Si O Si O O Si Si Si O Si Si Si Si O O Si O O Si O O O Si O O Si O O O Hf Hf Hf O O Hf Hf O O O O Hf O O O Hf O O Hf O O O Hf O O Hf Hf Hf O Hf O O O O Hf O Hf O O O Hf Hf O O O O Hf O Hf O Hf O O O O Hf O O O O O O O Hf O O O O Hf Hf O Sr O Y O Sr Sr O O O Y Sr O Sr O Sr O", "tags": "10111111100010110000100100100100111111000100100010111111100011001100011121121111111122221112121212122121122122222111212221212212122211211121122211111111111111111", "positions_angstrom": [[6.286, 4.09, 11.795], [1.604, 3.578, 8.662], [5.217, 2.986, 12.43], [0.427, 4.751, 12.335], [6.821, 5.086, 12.916], [9.481, 2.393, 12.526], [5.788, 0.384, 14.282], [5.604, 4.818, 10.523], [7.996, 9.597, 9.761], [5.848, 6.997, 9.024], [1.526, 3.075, 7.128], [8.261, 9.441, 5.397], [1.187, 3.507, 15.251], [1.726, 1.472, 7.063], [1.812, 7.79, 11.841], [8.348, 1.92, 11.47], [8.939, 3.014, 6.044], [4.393, 4.19, 7.07], [9.164, 0.213, 7.52], [5.529, 4.785, 6.012], [2.514, 1.092, 9.477], [5.599, 0.946, 6.226], [9.341, 0.075, 5.903], [8.019, 0.102, 15.25], [7.541, 5.536, 7.582], [2.897, 3.779, 6.465], [3.34, 0.965, 12.578], [0.413, 10.182, 5.641], [8.28, 0.438, 8.841], [1.984, 7.326, 9.127], [4.138, 5.215, 8.303], [7.196, 8.347, 6.03], [3.447, 9.262, 10.448], [7.54, 0.858, 12.467], [8.918, 1.388, 10.043], [0.403, 3.172, 12.417], [0.682, 8.06, 8.41], [4.083, 7.874, 13.58], [1.435, 9.415, 7.881], [3.192, 10.084, 5.993], [8.231, 4.339, 5.34], [7.45, 3.194, 11.112], [5.116, 2.912, 7.766], [6.744, 0.899, 8.556], [8.315, 6.964, 9.863], [7.1, 5.345, 6.022], [7.702, 2.66, 7.067], [7.386, 6.855, 8.526], [10.404, 8.657, 9.762], [7.171, 6.848, 5.342], [2.053, 2.605, 9.916], [4.835, 5.88, 9.596], [4.136, 2.004, 11.684], [4.409, 5.822, 15.242], [3.808, 0.113, 9.58], [8.94, 8.422, 10.404], [7.253, 1.063, 14.093], [1.708, 10.411, 6.624], [7.702, 8.119, 7.559], [9.097, 1.572, 5.252], [4.407, 7.477, 15.088], [8.958, 8.396, 11.999], [4.488, 10.1, 8.222], [6.295, 1.896, 7.364], [10.358, 7.206, 7.413], [0.938, 2.406, 11.071], [5.653, 8.899, 6.047], [4.717, 10.113, 6.613], [10.487, 3.394, 6.554], [3.308, 3.157, 10.807], [2.654, 7.782, 10.492], [3.839, 6.628, 10.664], [4.75, 5.96, 23.748], [1.153, 9.618, 20.11], [2.241, 9.521, 16.613], [6.189, 9.464, 22.221], [9.556, 5.375, 17.156], [1.116, 5.11, 17.598], [3.611, 8.886, 19.348], [3.847, 1.992, 17.422], [2.103, 7.607, 19.357], [7.478, 2.527, 14.708], [4.629, 1.082, 19.108], [8.829, 6.984, 18.231], [2.309, 5.962, 23.697], [0.939, 2.463, 22.216], [10.001, 9.462, 23.748], [5.074, 0.713, 21.93], [6.53, 5.648, 19.916], [3.053, 5.177, 16.695], [8.962, 9.612, 19.785], [10.323, 7.713, 21.933], [6.035, 10.072, 16.186], [5.075, 7.711, 21.935], [9.71, 4.398, 19.189], [10.325, 4.213, 21.932], [6.689, 0.749, 19.246], [2.309, 2.463, 23.689], [0.711, 2.276, 20.103], [8.855, 4.211, 23.325], [6.192, 2.462, 22.226], [1.196, 4.17, 19.427], [10.001, 5.962, 23.748], [3.025, 0.145, 19.826], [1.144, 8.28, 17.769], [5.074, 4.211, 21.934], [2.35, 0.71, 21.734], [10.233, 3.449, 16.0], [0.94, 5.963, 22.222], [2.309, 9.466, 23.695], [3.602, 4.21, 23.322], [7.56, 2.465, 23.704], [7.602, 4.208, 21.741], [2.451, 2.987, 16.198], [7.833, 3.998, 19.54], [7.742, 8.18, 19.443], [7.602, 0.718, 21.741], [6.348, 1.371, 17.283], [7.601, 7.712, 21.74], [4.75, 9.461, 23.745], [3.603, 0.71, 23.32], [3.364, 6.08, 18.588], [6.189, 5.961, 22.224], [1.115, 6.026, 20.187], [3.604, 7.711, 23.323], [7.559, 9.466, 23.695], [6.254, 9.473, 20.169], [2.352, 4.214, 21.736], [5.796, 8.155, 15.596], [8.854, 7.712, 23.324], [10.003, 2.461, 23.745], [10.323, 0.712, 21.93], [7.144, 9.402, 17.826], [6.254, 2.731, 20.051], [4.75, 2.46, 23.748], [2.938, 3.215, 18.948], [8.479, 1.866, 19.087], [10.234, 0.584, 19.311], [7.56, 5.963, 23.697], [7.861, 4.167, 17.455], [1.746, 5.037, 15.034], [2.352, 7.712, 21.739], [0.939, 9.462, 22.22], [8.855, 0.712, 23.324], [4.678, 3.943, 17.25], [9.046, 6.179, 12.882], [9.005, 6.212, 15.481], [4.629, 4.512, 19.503], [10.016, 0.47, 17.403], [1.328, 10.033, 12.732], [5.307, 9.538, 12.309], [2.192, 0.668, 18.093], [3.215, 7.776, 16.174], [4.851, 0.965, 10.548], [8.604, 1.993, 16.65], [9.437, 8.772, 16.336], [4.068, 0.128, 16.419], [6.59, 4.712, 15.334], [1.167, 2.708, 13.815], [2.732, 5.781, 12.871], [1.078, 9.671, 15.129]]}, "structure_after_r2SCAN": {"cell_angstrom": [10.5, 10.5, 29.0], "elements": "Si O O O O O O O O O Si O Si O O Si Si Si O O O O Si O O O O O Si O O Si O O O Si Si O O O O O O O O Si O Si O O Si Si Si O Si Si Si Si O O Si O O Si O O O Si O O Si O O O Hf Hf Hf O O Hf Hf O O O O Hf O O O Hf O O Hf O O O Hf O O Hf Hf Hf O Hf O O O O Hf O Hf O O O Hf Hf O O O O Hf O Hf O Hf O O O O Hf O O O O O O O Hf O O O O Hf Hf O Sr O Y O Sr Sr O O O Y Sr O Sr O Sr O", "tags": "10111111100010110000100100100100111111000100100010111111100011001100011121121111111122221112121212122121122122222111212221212212122211211121122211111111111111111", "positions_angstrom": [[6.334, 4.027, 11.657], [1.604, 3.578, 8.662], [5.265, 3.025, 12.431], [0.879, 4.765, 12.05], [7.105, 4.966, 12.676], [9.408, 3.076, 12.087], [6.148, 0.129, 13.831], [5.547, 4.863, 10.539], [7.946, 9.631, 9.806], [5.848, 6.997, 9.024], [1.526, 3.075, 7.128], [8.261, 9.441, 5.397], [1.342, 3.344, 15.019], [1.726, 1.472, 7.063], [1.848, 7.732, 11.893], [8.468, 2.086, 11.218], [8.939, 3.014, 6.044], [4.393, 4.19, 7.07], [9.164, 0.213, 7.52], [5.529, 4.785, 6.012], [2.595, 1.1, 9.404], [5.599, 0.946, 6.226], [9.341, 0.075, 5.903], [8.301, -0.039, 14.976], [7.541, 5.536, 7.582], [2.897, 3.779, 6.465], [3.296, 1.162, 12.674], [0.413, 10.182, 5.641], [8.28, 0.438, 8.841], [1.896, 7.336, 9.17], [4.138, 5.215, 8.303], [7.196, 8.347, 6.03], [3.386, 9.281, 10.457], [8.078, 0.86, 12.254], [9.061, 1.457, 9.855], [0.514, 3.241, 12.187], [0.626, 8.097, 8.438], [4.601, 7.728, 13.212], [1.435, 9.415, 7.881], [3.192, 10.084, 5.993], [8.231, 4.339, 5.34], [7.225, 2.995, 10.78], [5.116, 2.912, 7.766], [6.744, 0.899, 8.556], [8.314, 6.974, 9.854], [7.1, 5.345, 6.022], [7.702, 2.66, 7.067], [7.386, 6.855, 8.526], [10.389, 8.738, 9.852], [7.171, 6.848, 5.342], [2.118, 2.582, 9.871], [4.82, 5.895, 9.569], [4.188, 2.007, 11.711], [4.647, 5.635, 14.854], [3.84, 0.099, 9.601], [8.909, 8.435, 10.404], [7.572, 0.918, 13.81], [1.708, 10.411, 6.624], [7.702, 8.119, 7.559], [9.097, 1.572, 5.252], [4.731, 7.296, 14.732], [8.699, 8.34, 11.984], [4.488, 10.1, 8.222], [6.295, 1.896, 7.364], [10.232, 7.263, 7.519], [0.984, 2.249, 10.984], [5.653, 8.899, 6.047], [4.717, 10.113, 6.613], [10.487, 3.394, 6.554], [3.364, 3.139, 10.766], [2.62, 7.79, 10.506], [3.838, 6.683, 10.579], [4.957, 5.764, 23.373], [1.324, 9.439, 19.728], [2.503, 9.324, 16.245], [6.395, 9.267, 21.846], [9.78, 5.195, 16.846], [1.359, 4.987, 17.294], [3.752, 8.785, 18.908], [4.096, 1.81, 16.983], [2.312, 7.427, 18.98], [7.709, 2.368, 14.472], [4.784, 0.92, 18.739], [9.006, 6.804, 17.876], [2.515, 5.766, 23.322], [1.145, 2.266, 21.841], [10.207, 9.266, 23.373], [5.281, 0.517, 21.555], [6.751, 5.5, 19.566], [3.288, 5.068, 16.335], [9.15, 9.319, 19.51], [10.53, 7.516, 21.558], [6.274, 9.89, 15.79], [5.282, 7.515, 21.56], [9.927, 4.161, 18.859], [10.531, 4.017, 21.557], [6.796, 0.543, 18.853], [2.515, 2.267, 23.314], [0.965, 2.025, 19.726], [9.061, 4.015, 22.95], [6.398, 2.266, 21.851], [1.416, 3.968, 19.068], [10.207, 5.766, 23.373], [3.124, 0.038, 19.386], [1.382, 8.066, 17.377], [5.281, 4.015, 21.559], [2.556, 0.514, 21.359], [10.456, 3.27, 15.884], [1.146, 5.767, 21.847], [2.515, 9.27, 23.32], [3.809, 4.014, 22.947], [7.766, 2.269, 23.329], [7.809, 4.012, 21.366], [2.674, 2.793, 15.821], [8.034, 3.801, 19.19], [7.881, 7.961, 19.084], [7.808, 0.521, 21.366], [6.478, 1.212, 16.899], [7.808, 7.516, 21.365], [4.956, 9.265, 23.37], [3.809, 0.514, 22.944], [3.623, 5.953, 18.223], [6.395, 5.765, 21.849], [1.342, 5.831, 19.822], [3.81, 7.514, 22.948], [7.766, 9.269, 23.32], [6.413, 9.278, 19.798], [2.559, 4.018, 21.36], [6.072, 7.926, 15.41], [9.06, 7.515, 22.949], [10.209, 2.265, 23.37], [10.53, 0.515, 21.555], [7.347, 9.311, 17.502], [6.422, 2.563, 19.681], [4.956, 2.263, 23.373], [3.158, 3.044, 18.559], [8.616, 1.662, 18.775], [10.308, 0.368, 19.058], [7.766, 5.767, 23.322], [8.053, 4.009, 17.148], [1.904, 4.862, 14.764], [2.558, 7.516, 21.364], [1.146, 9.266, 21.845], [9.061, 0.516, 22.949], [4.894, 3.801, 16.887], [9.321, 6.033, 12.582], [9.27, 5.999, 15.157], [4.852, 4.331, 19.109], [10.183, 0.256, 17.16], [1.53, 10.108, 12.525], [6.032, 9.144, 11.835], [2.438, 0.516, 17.597], [3.441, 7.561, 15.723], [4.874, 0.898, 10.621], [8.81, 1.81, 16.384], [9.686, 8.587, 15.999], [4.323, -0.072, 15.978], [6.828, 4.559, 15.039], [1.01, 2.588, 13.608], [3.03, 5.656, 12.685], [1.264, 9.535, 14.851]]}, "run_times": ["melt and quench of 2 cells with the learned potential PET-MAD, 64 runs (161 atoms): 2,506 to 7,075 s each on 4 vCPUs (AMD EPYC, Intel Xeon).", "r²SCAN relaxation, 128 runs (161 atoms): 135 to 1,122 s each on 16 vCPUs (AMD EPYC, Intel Xeon).", "HSE06 single point, 4 runs (161 atoms): 545 to 1,214 s each on 16 vCPUs (AMD EPYC, Intel Xeon)."]}